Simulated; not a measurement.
{"formula": "Ca4PbBiF", "space_group": "Cmcm", "property": "electric field gradients and quadrupole couplings", "method": {"name": "r²SCAN+rVV10", "program": "dft", "known_error": "In our tests on 74 crystals, 83 quadrupole couplings of various elements lay typically 10% from the measured ones, and within 25% four times in five, though small ones can be far off."}, "notes": ["The gradients are for atoms at rest. Vzz is the tensor's principal value of largest size. A coupling is the size of eQVzz/h, for the isotope's tabulated quadrupole moment Q (Stone, IAEA, INDC(NDS)-0833, 2021, and for Bi arXiv:2503.19488). A site's number counts its element's sites in the structure's order. The gradients are calculated with harder PAW data than usual, which can change the gradients at elements other than Bi by about a tenth.", "Spin–orbit coupling is left out, which can move the gradients at and beside Pb and Bi. In our tests it moved some heavy elements' by next to nothing, and Bi's in Bi₂Se₃ by over half.", "The remaining notes are on the crystal's structure and ground state.", "The ground state's two gaps alone don't show whether spin–orbit coupling has inverted the bands.", "Without spin–orbit coupling, the gap in r²SCAN+rVV10 of a compound of Pb, Bi or Po can be far wider than the real one, as it is in PbTe and Bi₂Te₃.", "With spin–orbit coupling a gap in r²SCAN+rVV10 is usually too narrow, unless the bands are inverted, so it needn't be nearer the real one than the gap without."], "structure": {"cell": {"a": 6.693, "b": 17.161, "c": 6.678}, "sites": [["Ca", "4c", 0, 0.0661, 0.25], ["Ca", "4c", 0, 0.4248, 0.25], ["Ca", "8d", 0.25, 0.25, 0], ["Pb", "4c", 0, 0.8816, 0.25], ["Bi", "4c", 0, 0.6146, 0.25], ["F", "4c", 0, 0.2587, 0.25]], "relaxed_in": "r²SCAN+rVV10", "starting_structure": "a calculated one from the Alexandria database"}, "values": {"sites": {"Ca1": {"Vzz_1e21_V_per_m2": -0.87, "asymmetry": 0.66, "isotope": "43Ca", "quadrupole_coupling_size_MHz": 0.859, "highest_NQR_line_MHz": 0.176}, "Ca2": {"Vzz_1e21_V_per_m2": -1.56, "asymmetry": 0.72, "isotope": "43Ca", "quadrupole_coupling_size_MHz": 1.53, "highest_NQR_line_MHz": 0.311}, "Ca3": {"Vzz_1e21_V_per_m2": -2.22, "asymmetry": 0.56, "isotope": "43Ca", "quadrupole_coupling_size_MHz": 2.19, "highest_NQR_line_MHz": 0.454}, "Pb": {"Vzz_1e21_V_per_m2": -7.77, "asymmetry": 0.78}, "Bi": {"Vzz_1e21_V_per_m2": 4.26, "asymmetry": 0.55, "Vzz_axis": "along a", "isotope": "209Bi", "quadrupole_coupling_size_MHz": 43.4, "highest_NQR_line_MHz": 7.06}, "F": {"Vzz_1e21_V_per_m2": -1.17, "asymmetry": 0.09}}}, "ground_state": {"method": "r²SCAN+rVV10", "program": "dft", "energy_above_hull_meV_per_atom": 33, "magnetic_order": "none"}, "notes_on_the_results": {"notes": ["By Löwdin's projections, Bi's p orbital along the axis of Vzz holds 1.41 electrons, and the two across it 1.42 each on average. These counts move charge from anions to cations, so they compare only between sites with like neighbours, and to about 0.03 electron. In our tests an imbalance of under 0.2 electron followed the gradient poorly."]}, "run_times": {"this_property": ["r²SCAN+rVV10 single point with electric field gradients (14 atoms, 120 k-points, 800 eV cutoff): 36 s on 16 vCPUs (Intel Xeon).", "r²SCAN+rVV10 single point (14 atoms, 120 k-points): 14 s on 16 vCPUs (Intel Xeon).", "Together these used 13 vCPU-minutes."]}}